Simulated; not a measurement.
{"formula": "Cs2ThW3O12", "space_group": "R-3m", "property": "refractive index and optical absorption", "method": {"name": "r²SCAN by independent particles, moved to HSE06's gap, without excitons, local fields, phonons or spin–orbit coupling", "program": "dft", "known_error": "In our tests on 54 crystals with direct gaps over 1.2 eV, it missed the refractive index measured below the gap by 3% on average, while Abbe numbers were about a quarter too high, and absorption near the edge was often only half the measured."}, "notes": ["If p, d or f levels of W form a band edge, spin–orbit coupling mixes them, which can brighten a weak or forbidden transition, though not one that parity forbids.", "The onsets share the error of HSE06's gap. In our tests on 25 oxides of early transition metals to which it gave 2 to 4 eV, HSE06 missed the measured gap, mostly an edge of absorption, by 0.4 eV on average, and was usually too wide.", "Coordinates of k are in the reciprocal axes of the conventional cell.", "The remaining notes are on the crystal's structure and ground state.", "The gap in r²SCAN is typically 20 to 30% too narrow, by our tests.", "With spin–orbit coupling a gap in r²SCAN is usually too narrow, so it needn't be nearer the real one than the gap without."], "caution": "Some of these results are doubtful; see the notes after them.", "values": {"refractive_index_at_long_wavelengths": 2.11, "electronic_permittivity": 4.46, "refractive_index_at_589_nm": 2.2, "refractive_index_at_589_nm_by_polarisation": {"across c": 2.18, "along c": 2.24}, "birefringence_at_long_wavelengths": 0.058, "birefringence_at_589_nm": 0.06, "abbe_number": 18, "onset_of_direct_absorption_at_1_per_μm_eV": 4.04, "onset_above_band_gap_eV": 0.54, "onset_of_direct_absorption_at_10_per_μm_eV": 4.62, "direct_absorption_at_589_nm_per_μm": 0, "efficiency_of_an_ideal_solar_cell_0.5_μm_thick_by_direct_absorption_percent": 0.1}, "structure": {"cell": {"a": 7.394, "c": 19.232}, "sites": [["Cs", "6c", 0, 0, 0.3824], ["Th", "3a", 0, 0, 0], ["W", "9d", 0.5, 0, 0.5], ["O", "18h", 0.1218, 0.8782, 0.1763], ["O", "18h", 0.1463, 0.8537, 0.9304]], "relaxed_in": "r²SCAN", "starting_structure": "a calculated one from the Alexandria database"}, "ground_state": {"method": "r²SCAN", "program": "dft", "energy_above_hull_meV_per_atom": 60, "magnetic_order": "none"}, "notes_on_the_results": {"notes": ["Every transition is moved up by 0.97 eV, which makes the least direct gap 3.50 eV, as in HSE06. That is also its band gap.", "The transition across r²SCAN's least direct gap, at the zone-boundary point k = (0, 0, 1.5), is forbidden or nearly so: its Kane energy 2|p|²/m is under 0.01 eV. The first transition at that point whose mean Kane energy is 1 eV or more lies 1.25 eV higher.", "Direct absorption that is under 1 per μm, but can still matter in a thick piece, begins at the least direct gap of 3.50 eV.", "The polarisations' onsets lie close together: their spread, from where one reaches 1 per μm to where all do, is 0.07 eV.", "Up to 11 eV, the mean ε₂, smoothed by 0.1 eV, has peaks of 12 at 5.3 eV and 3.0 at 9.7 eV.", "Spin–orbit coupling, which is left out, narrows the least direct gap by 0.33 eV, and may move the onsets by as much. A solar cell's efficiency could be far from this one."]}, "run_times": {"this_property": ["HSE06 single point with band energies (18 atoms, 3×3×3 k-mesh, bands at 3 k-points): 31 s on 16 vCPUs (Intel Xeon).", "r²SCAN single point with independent-particle optics (18 atoms, 4×4×4 k-mesh, 161 bands, k·p interpolation between the k-points): 91 s on 4 vCPUs (Intel Xeon).", "r²SCAN single point with independent-particle optics (18 atoms, 4×4×4 k-mesh, 1 k-point for the optics, 58 empty bands): 28 s on 4 vCPUs (Intel Xeon).", "Together these used 16 vCPU-minutes."]}}